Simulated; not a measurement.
{"formula": "ScAuZnIn", "space_group": "F-43m", "property": "orbital make-up of the electronic states", "method": {"name": "r²SCAN, with Löwdin's projections of the states", "program": "our DFT code", "known_error": "In our tests on 61 crystals, our DFT code and VASP agreed within 0.05 eV on a centre and 1 point on a share nine times in ten, but another choice of orbitals often changes a share by 10 to 60% of itself, and typically moves a centre by 0.1 eV, or by 0.3 for an early metal's d and 0.7 for a metal's p."}, "notes": ["Our DFT code projects the states on free atoms' orbitals, made orthogonal by Löwdin's method, and our own script averages over energy, so counts and shares are approximate.", "A shell's centre is the mean energy of the middle 80% of its filled states, over all its element's atoms, and its marks are the means around their 10% and 90% points. Its count includes its share of the bonds, so a formally empty shell has one too.", "In our tests against measurement (in arXiv:1505.05245 and arXiv:2007.11150), r²SCAN put the d states of Zn and Cd 1.6 to 3.2 eV too high.", "Energies are from the Fermi level, and states are counted down to −12 eV, or −17 for Sc 3d, Zn 3d, In 5s and In 5p. A shell may have gaps between its marks, so its centre is a mean and needn't be a level. Weight in a distant band can pull a mark far out, and the centre too.", "Densities of states are of both spins, and are converged to about 5%, except beside narrow peaks and in dips. Those at the Fermi level are averaged over about 0.1 eV, so beside a steep edge they take in its tail.", "The rest of the states lies in shells that aren't named, such as most elements' outer s, or in no orbital, as between the atoms. Most metals' empty p shells aren't projected on, so their neighbours' counts and shares take in part of that weight.", "The d shell of Sc is wide enough to take in part of the neighbours' states, so its weight in the filled states and at the Fermi level can be too high.", "These states are calculated without spin–orbit coupling, which would split Au 5d and In 5p."], "structure": {"cell": {"a": 6.666}, "sites": [["Sc", "4a", 0, 0, 0], ["Au", "4c", 0.25, 0.25, 0.25], ["Zn", "4d", 0.75, 0.75, 0.75], ["In", "4b", 0.5, 0.5, 0.5]], "relaxed_in": "r²SCAN", "starting_structure": "a calculated one from the Alexandria database"}, "values": {"filled_shells": {"Sc 3d": {"electrons_per_atom": 2.1, "centre_eV": -2.5, "lower_mark_eV": -6.5, "upper_mark_eV": -0.5}, "Au 5d": {"electrons_per_atom": 9.6, "centre_eV": -5.56, "lower_mark_eV": -6.4, "upper_mark_eV": -4.4}, "Zn 3d": {"electrons_per_atom": 10.0, "centre_eV": -8.08, "lower_mark_eV": -8.3, "upper_mark_eV": -7.8}, "In 5s": {"electrons_per_atom": 1.3, "centre_eV": -6.81, "lower_mark_eV": -9.2, "upper_mark_eV": -2.5}, "In 5p": {"electrons_per_atom": 3.0, "centre_eV": -3.69, "lower_mark_eV": -7.3, "upper_mark_eV": -1.1}}, "states_at_the_fermi_level_per_eV_per_atom": 0.28, "mean_states_per_eV_per_atom_in_ranges_from_the_fermi_level": {"−1.5 to 0 eV": 0.33, "−0.3 to 0 eV": 0.24, "0 to 0.3 eV": 0.43, "0 to 1.5 eV": 0.8}, "shares_at_the_fermi_level_percent": {"Sc 3d": 46, "In 5p": 18, "Au 5d": 5, "In 5s": 2, "the rest": 28}, "states_at_the_fermi_level_per_eV_per_atom_of_its_element": {"Sc 3d": 0.52, "Au 5d": 0.054, "Zn 3d": 0.005, "In 5s": 0.027, "In 5p": 0.2}}, "ground_state": {"method": "r²SCAN", "program": "our DFT code", "energy_above_hull_meV_per_atom": 75, "magnetic_order": "none"}, "notes_on_the_results": {"notes": ["Within 1.5 eV of the Fermi level the density of states, per eV and atom and averaged over about 0.1 eV, is highest (2.62) at +1.35 eV. It stays above half of that from +1.23 to +1.48 eV. Within 1.5 eV of the Fermi level it is lowest (0.19) at +0.60 eV."]}, "run_times": {"this_property": ["Our DFT code, r²SCAN single point with density of states (4 atoms, 9×9×9 k-mesh, 17×17×17 k-mesh for the density of states): 20 s on 4 vCPUs (AMD EPYC)."]}}